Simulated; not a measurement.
{"formula": "BaVO3", "space_group": "P1", "property": "magnetic ground state among collinear orders", "method": {"name": "r²SCAN+U (U = 1 eV on V)", "program": "dft", "known_error": "On oxides and halides with a U in our tests, it told rightly whether a magnet has a net moment or is an antiferromagnet in 158 of 184, missed measured ordered moments by 0.3 μB on average, and gave an order to 10 of 11 that really have none."}, "notes": ["The moments are spins alone, and a site's is that within a sphere whose radius is about 0.4 of its atom's shortest bond.", "A label such as V3 counts that element's sites, in the structure's order.", "In our tests on oxides, the gap in r²SCAN with a U missed measured ones by 0.5 eV on average, and was about as often too wide as too narrow.", "With a U, an order of the d orbitals can distort a crystal far more than it really does."], "caution": "Some of these results are doubtful; see the notes after them.", "structure": {"cell": {"a": 5.679, "b": 5.693, "c": 11.625, "alpha": 89.04, "beta": 89.88, "gamma": 60.17}, "sites": [["Ba", "1a", 0, 0, 0], ["Ba", "1a", 0.017, 0.9944, 0.3893], ["Ba", "1a", 0.3354, 0.3261, 0.1918], ["Ba", "1a", 0.3536, 0.3282, 0.8029], ["Ba", "1a", 0.6879, 0.6608, 0.5968], ["V", "1a", 0.0161, 0.9988, 0.6859], ["V", "1a", 0.354, 0.3287, 0.5017], ["V", "1a", 0.6445, 0.6654, 0.0973], ["V", "1a", 0.6898, 0.6624, 0.3203], ["V", "1a", 0.6953, 0.6581, 0.8735], ["O", "1a", 0.0209, 0.4937, 0.4024], ["O", "1a", 0.1836, 0.1468, 0.6054], ["O", "1a", 0.1884, 0.6604, 0.5972], ["O", "1a", 0.3649, 0.8163, 0.1938], ["O", "1a", 0.3695, 0.8191, 0.8017], ["O", "1a", 0.5198, 0.9956, 0.4009], ["O", "1a", 0.5222, 0.5083, 0.0001], ["O", "1a", 0.5236, 0.503, 0.393], ["O", "1a", 0.5312, 0.9618, 0.9992], ["O", "1a", 0.6899, 0.1587, 0.5962], ["O", "1a", 0.8185, 0.8084, 0.202], ["O", "1a", 0.829, 0.3641, 0.1948], ["O", "1a", 0.8533, 0.3276, 0.7932], ["O", "1a", 0.8628, 0.8279, 0.7911], ["O", "1a", 0.9656, 0.5178, 0.9904]], "relaxed_in": "r²SCAN+U (U = 1 eV on V)", "starting_structure": "a calculated one from the Materials Project"}, "values": {"magnetic_order": "antiferromagnetic", "kind_of_order_is_decided_in_this_method": true, "net_moment_μB_per_formula_unit": 0.0, "site_moments_μB": {"V3": [0.03, -0.03], "V5": [0.71, -0.71], "V4": [0.74, -0.74], "V2": [1.4, -1.4], "V1": [0.84, -0.84], "O2": [0.08, -0.08], "O5": [0.05, -0.05], "O8": [0.05, -0.05]}, "list_of_orders": [{"order": "parallel spins", "energy_meV_per_magnetic_atom": 0}, {"order": "the ground state's order (spins opposed in none of the V–V pairs at 3.88 Å, 1/4 at 3.91 Å, half at 3.93 Å, half at 3.96 Å and none at 5.20 Å)", "energy_meV_per_magnetic_atom": 0.2}, {"order": "spins opposed in none of the V–V pairs at 3.88 Å, 1/4 at 3.91 Å, half at 3.93 Å, half at 3.96 Å and all at 5.20 Å", "energy_meV_per_magnetic_atom": 1.8}, {"order": "spins opposed in none of the V–V pairs at 3.88 Å, none at 3.91 Å, none at 3.93 Å, none at 3.96 Å and all at 5.20 Å", "energy_meV_per_magnetic_atom": 1.9}, {"order": "spins opposed in all of the V–V pairs at 3.88 Å, all at 3.91 Å, all at 3.93 Å, all at 3.96 Å and all at 5.20 Å", "energy_meV_per_magnetic_atom": 57}]}, "ground_state": {"method": "r²SCAN+U", "program": "dft", "energy_above_hull_meV_per_atom": 63}, "notes_on_the_results": {"notes": ["By their coarse meshes of k-points, the list's energies can be several meV off.", "The crystal's relaxation began in space group P-3m1 with 25 atoms in the primitive cell, and didn't keep that symmetry.", "The lowest calculated mixture of competing phases rests on the fitted energy of V, with which that metal's compounds are usually off by 0.1 eV for each of its atoms, and seldom by over 0.3. Alloys and other metal-rich compounds of V are left out in r²SCAN+U, and one of them might lower the mixture.", "Spins are parallel out to 3.90 Å, and opposed in all of the V2–V4 pairs at 3.94 Å and in all of the V1–V5 pairs at 3.95 Å. The pairs that O bridges at over 140° are V–O–V at 3.89 Å (171 to 179°), all parallel; V–O–V at 3.95 Å (172 to 174°), all opposed; and V–O–V at 3.98 Å (170 to 178°), half opposed.", "This is the lowest state found from 39 collinear starts. The list's distances and energies, per magnetic atom, are from rougher runs with fewer k-points, on the structure to which parallel spins first relaxed. With the two compared states relaxed and with the full k-points, this state lies 5.2 meV per magnetic atom below parallel spins. The list leaves out further states, from +3.8 up. The atoms that count as magnetic here are 4/5 of the V.", "Parallel spins gain 17.2 meV per magnetic atom by a distortion that changes the crystal's symmetry, to which an opposed order led, and the comparison allows for that.", "The electrons with a U may settle in several states, and this is the lowest that a search found in this cell. The orbitals with a U have less symmetry than the starting structure, and the atoms were free to follow. A run that starts from free atoms' orbitals, with high parallel spins, ends instead in a metal. Before DFT's relaxation, which may have begun from a structure that a learned potential had relaxed, that lies 8 meV per atom above the lowest state that a search of the orbitals finds."]}}